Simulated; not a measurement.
{"what": "The passage of one Ti atom through monolayer h-BN with no defect, at 4% biaxial tension.", "series": ["Metals through monolayer h-BN with no defect, at 4% biaxial tension (the metal changes)", "Ti through monolayer h-BN with no defect, under biaxial tension (the strain changes)"], "method": "Plane-wave PAW DFT in our DFT code, with a smooth cutoff about 510 eV, Gaussian smearing of 0.01 eV, a dipole correction and a search for lower electronic states at each minimum and top. Structures, and every value that names no other method, are from r²SCAN+rVV10 on Γ alone, at its own lattice constant. The values of HSE06+rVV10, rev-vdW-DF2, RPBE are single points at those structures, and not their own minima or saddles. HSE06's rVV10 has our DFT code's own fitted damping. RPBE has no dispersion. The periodic cell is neutral, with one guest, and the sheet free-standing, with no substrate, metal film or field. Energies are static, with no zero-point or thermal terms, and with collinear spin and no spin–orbit coupling.", "search": "The learned potential PET-MAD-S 1.6 proposed the structures: it dropped the atom on up to ten spots of each face (or of one, where they're alike) and put it at 16 random places in the sheet, all within 2.3 Å of the cell's middle, and relaxed 5 ways through, of which 1 had its minima relaxed in DFT. The minima and tops given here were then relaxed in r²SCAN+rVV10, with every atom free and the cell fixed, the tops by a climbing elastic band. The atom was also dropped on any of the usual sites that those lacked in r²SCAN+rVV10 itself. The path is the lowest over all those hops, which may be joined through copies by symmetry. Hops that looked far lower than the highest weren't climbed. No path was tried on which the atom stays behind in place of one of the sheet's, so a lower route may exist.", "lab_check": "The barriers are unchecked, as we found no measured one for a metal's passage through a known opening. Against related measurements, mostly on supported sheets or bulk crystals, r²SCAN+rVV10 missed two of our marks. Taking a top under the free atom's energy plus 0.3 eV as passable, it gave 4 of 5 reported outcomes (3 of them inferred with DFT's help), but not the only one that was blocked, Au at bilayer silica. For K on graphene it gave a binding 46% (0.46 eV) stronger, and a height just over 7% lower, than those on graphite, against marks of 25% and 7%. It met our marks on 6 bond lengths in graphene's holes (1.2% off on average; 4 are EXAFS fits of N-doped carbon powders) and on adatoms' sites and magnetism (5 of 6 right, but not Co's site).", "known_errors": "The search can miss a lower path or minimum. A second one, with other random starts and twice the effort, moved 5 of 58 random cases' barriers by over 0.1 eV: one down by 0.4 eV (53%), and four up by 8 to 14%. Another learned potential led DFT to a barrier over 0.1 eV lower in 2 of 27 (by 4 to 5%), and to such a deeper minimum in 1 of 28 (by 7% of its binding). Cells about twice as large moved 10 barriers by 0.05 eV on average (1.5% of their mean, but 45% of the smallest), and their binding energies by up to 7%, though the cases that depend most on the k-mesh weren't among them. In 4 cases VASP, on the same structures, differed by up to 0.02 eV in the barrier (at most 8%) and up to 0.13 eV in the binding energy (29% of that one).", "definitions": "A minimum counts if the guest has pulled none of the sheet's atoms from its place, or else only where no other was found. A landing is the lowest such one that an atom dropped from that side relaxed into, which can lie within the sheet, or at which the proposed paths stopped at over 0.5 Å from the middle on that side, if the way from there has the same top. A barrier is the path's top over that landing, so it leaves out the energy to get away again afterwards. The binding energy is the free atom's and the empty sheet's, less that of the deepest minimum that counts, which needn't lie on the path. A height is over the sheet's middle plane, as that lies about the atom. The solid metal is hcp Ti.", "empty_sheet": {"cell": "B36N36", "unstrained_lattice_constant_A": 2.499, "faces_are_alike": true, "widest_straight_channel_radius_to_the_nuclei_A": 1.5, "buckling_A": 0.0, "cell_moment_muB": {"r²SCAN+rVV10": 0.0, "HSE06+rVV10": 0.0, "rev-vdW-DF2": 0.0, "RPBE": 0.0}, "highest_filled_and_lowest_empty_level_from_the_upper_vacuum_eV": {"r²SCAN+rVV10": [-6.19, -1.14], "HSE06+rVV10": [-6.73, -1.08]}}, "free_atom_moment_muB": {"r²SCAN+rVV10": 4.0, "HSE06+rVV10": 2.0, "rev-vdW-DF2": 3.47, "RPBE": 3.67}, "outcome": "In r²SCAN+rVV10 the cell's moment is 4 μB at the upper landing and 2 at the top, so the barrier assumes that the spin changes freely on the way.", "energies": {"barrier_from_above_eV": {"r²SCAN+rVV10": 3.21, "HSE06+rVV10": 3.37, "rev-vdW-DF2": 2.98, "RPBE": 3.22}, "binding_energy_eV": {"r²SCAN+rVV10": 1.05, "HSE06+rVV10": 0.9, "rev-vdW-DF2": 1.12, "RPBE": 0.59}, "top_over_the_free_atom_eV": {"r²SCAN+rVV10": 2.17, "HSE06+rVV10": 2.47, "rev-vdW-DF2": 1.86, "RPBE": 2.63}, "deepest_minimum_over_the_solid_metal_eV": {"r²SCAN+rVV10": 3.83}, "top_over_the_solid_metal_eV": {"r²SCAN+rVV10": 7.04}}, "agreement": {"barrier_from_above": "The 4 functionals span 0.39 eV (12% of r²SCAN+rVV10's value), and agree on the sign.", "binding_energy": "The 4 functionals span 0.53 eV (50% of r²SCAN+rVV10's value), and agree on the sign.", "top_over_the_free_atom": "The 4 functionals span 0.77 eV (35% of r²SCAN+rVV10's value), and agree on the sign."}, "rates": {"about": "log₁₀ of the passages a second of an atom at the upper landing, by Arrhenius's law with an assumed, and not calculated, attempt frequency of 10¹³ per second. It leaves out getting away on the far side, and the atom's leaving by easier ways.", "at_100_C": {"r²SCAN+rVV10": -30.4, "HSE06+rVV10": -32.5, "rev-vdW-DF2": -27.2, "RPBE": -30.5, "spread_in_decades": 5.3}, "at_400_C": {"r²SCAN+rVV10": -11.0, "HSE06+rVV10": -12.2, "rev-vdW-DF2": -9.3, "RPBE": -11.1, "spread_in_decades": 2.9}}, "landing_from_above": {"height_A": 1.96, "nearest_neighbours_A": {"N": [2.47, 2.47, 2.47], "B": [2.48, 2.48, 2.48]}, "guest_hirshfeld_moment_muB": 3.15, "guest_bader_charge_e": 0.44, "largest_move_of_a_sheet_atom_A": 0.03, "cell_moment_muB": {"r²SCAN+rVV10": 4.0, "HSE06+rVV10": 4.0, "rev-vdW-DF2": 4.0, "RPBE": 4.0}, "highest_filled_and_lowest_empty_level_from_the_upper_vacuum_eV": {"r²SCAN+rVV10": [-3.35, -1.98], "HSE06+rVV10": [-3.54, -1.77]}}, "top_of_the_path": {"height_A": 0.66, "nearest_neighbours_A": {"N": [1.85, 1.88, 1.98], "B": [2.17]}, "guest_hirshfeld_moment_muB": 1.04, "guest_bader_charge_e": 1.57, "sheet_bonds_opened": ["B–N from 1.50 to 3.04 Å", "B–N from 1.50 to 3.18 Å"], "largest_move_of_a_sheet_atom_A": 1.92, "cell_moment_muB": {"r²SCAN+rVV10": 2.0, "HSE06+rVV10": 2.0, "rev-vdW-DF2": 2.0, "RPBE": 2.0}, "highest_filled_and_lowest_empty_level_from_the_upper_vacuum_eV": {"r²SCAN+rVV10": [-3.41, -2.48], "HSE06+rVV10": [-3.89, -2.12]}, "energy_of_bending_the_sheet_alone_eV": 10.68}, "path": {"about": "From above to below, in r²SCAN+rVV10. Energies count from the landing from above, and the images' include the smearing's entropy.", "steps": [{"minimum_eV": 0.0, "height_A": 1.96, "nearest_neighbours_A": {"N": [2.47, 2.47, 2.47], "B": [2.48, 2.48, 2.48]}}, {"hop": "climbed", "top_eV": 3.21, "images_height_A": [1.96, 2.19, 2.29, 2.06, 2.29, 2.28, 1.58, 0.66, -0.9], "images_eV": [0.0, 0.19, 0.26, 0.07, 0.26, 0.26, 3.04, 3.21, 2.12], "images_cell_moment_muB": [4.0, 4.0, 4.0, 4.0, 4.0, 4.0, 2.0, 2.0, 2.0], "its_dips_relaxed": [{"minimum_eV": 0.0, "height_A": 1.97, "nearest_neighbours_A": {"N": [2.47, 2.47, 2.48], "B": [2.48, 2.48, 2.49]}}]}, {"minimum_eV": 2.12, "height_A": -0.9, "nearest_neighbours_A": {"N": [1.91, 1.91, 2.19], "B": [2.04]}}, {"hop": "climbed", "top_eV": 2.48, "images_height_A": [-0.9, -1.14, -1.35, -1.71, -1.96], "images_eV": [2.12, 2.48, 2.3, 1.33, 0.0], "images_cell_moment_muB": [2.0, 2.0, 2.0, 2.0, 4.0]}, {"minimum_eV": 0.0, "height_A": -1.96, "nearest_neighbours_A": {"N": [2.47, 2.47, 2.47], "B": [2.48, 2.48, 2.48]}}]}, "structures": {"about": "Cartesian positions in Å, from r²SCAN+rVV10, of the guest and of 24 of the sheet's atoms about its way.", "cell": [[15.596, 0.0, 0.0], [-7.798, 13.507, 0.0], [0.0, 0.0, 14.0]], "empty": ["B 0.00 1.50 0.00", "N 1.30 0.75 0.00", "B -1.30 3.75 0.00", "N 0.00 3.00 0.00", "B 2.60 -3.00 0.00", "N 3.90 -3.75 0.00", "B 1.30 -0.75 0.00", "N 2.60 -1.50 0.00", "B 2.60 1.50 0.00", "N 3.90 0.75 0.00", "B 1.30 3.75 0.00", "N 2.60 3.00 0.00", "B 3.90 -0.75 0.00", "N 5.20 -1.50 0.00", "B -2.60 -3.00 0.00", "N -1.30 -3.75 0.00", "B -3.90 -0.75 0.00", "N -2.60 -1.50 0.00", "B -2.60 1.50 0.00", "N -1.30 0.75 0.00", "B 0.00 -3.00 0.00", "N 1.30 -3.75 0.00", "B -1.30 -0.75 0.00", "N 0.00 -1.50 0.00"], "landing_from_above": ["Ti 0.00 0.00 1.96", "B 0.00 1.53 0.01", "N 1.30 0.75 0.00", "B -1.30 3.76 -0.01", "N 0.00 3.02 -0.02", "B 2.61 -3.01 -0.01", "N 3.90 -3.76 0.00", "B 1.32 -0.76 0.01", "N 2.62 -1.51 -0.02", "B 2.61 1.51 0.01", "N 3.90 0.75 0.00", "B 1.30 3.76 -0.01", "N 2.60 3.00 0.00", "B 3.91 -0.75 -0.01", "N 5.20 -1.50 0.00", "B -2.61 -3.01 -0.01", "N -1.30 -3.76 0.00", "B -3.91 -0.75 -0.01", "N -2.62 -1.51 -0.02", "B -2.61 1.51 0.01", "N -1.30 0.75 0.00", "B 0.00 -3.02 0.01", "N 1.30 -3.76 0.00", "B -1.32 -0.76 0.01", "N 0.00 -1.50 0.00"], "top_of_the_path": ["Ti 1.39 -0.75 0.32", "B -0.05 1.63 0.17", "N 1.28 1.09 0.32", "B -1.34 3.80 0.04", "N -0.05 3.10 0.06", "B 2.68 -3.15 -0.21", "N 3.95 -3.83 -0.03", "B 2.18 -1.02 -1.69", "N 2.88 -1.71 -0.58", "B 2.59 1.64 0.08", "N 3.89 0.75 -0.02", "B 1.28 3.81 0.03", "N 2.61 3.10 0.01", "B 4.03 -0.77 -0.13", "N 5.27 -1.52 0.00", "B -2.65 -3.02 0.04", "N -1.37 -3.81 0.01", "B -3.96 -0.74 0.05", "N -2.69 -1.51 0.07", "B -2.62 1.51 0.09", "N -1.33 0.77 0.16", "B -0.10 -3.06 0.06", "N 1.30 -3.76 -0.06", "B -1.42 -0.78 0.16", "N -0.26 -1.65 0.27"]}, "run_times": ["relaxation with r²SCAN+rVV10 in our DFT code (2 atoms): 4 s on 8 vCPUs (AMD EPYC).", "starting structures, relaxed by the learned potential PET-MAD-S 1.6 (72 atoms): 56 s on 4 vCPUs (AMD EPYC).", "r²SCAN+rVV10 relaxations in our DFT code, with searches for lower electronic states, 9 runs (72 to 73 atoms): 21 to 1,057 s each on 16 vCPUs (AMD EPYC, AMD EPYC 9755, Intel Xeon).", "a search for resting places and paths, by the learned potential PET-MAD-S 1.6 (73 atoms): 543 s on 8 vCPUs (Intel Xeon).", "r²SCAN+rVV10 climbing elastic band in our DFT code, with a search for lower electronic states at its top, 2 runs (73 atoms): 918 to 2,311 s each on 16 vCPUs (AMD EPYC, Intel Xeon).", "single points in our DFT code, with searches for lower electronic states, by r²SCAN+rVV10, rev-vdW-DF2, RPBE, 4 runs (1 to 73 atoms): 57 to 505 s each on 16 vCPUs (AMD EPYC, Intel Xeon).", "HSE06+rVV10 single point in our DFT code, started from r²SCAN+rVV10's, with searches for lower electronic states, 3 runs (1 to 73 atoms): 19 to 29 s each on one H100.", "single points in our DFT code, with searches for lower electronic states, by r²SCAN+rVV10 (72 atoms): 138 s on 16 vCPUs (AMD EPYC).", "r²SCAN+rVV10 single points of the free atom in our DFT code, from 2 starts of its spin, with searches for lower electronic states (1 atoms): 123 s on 8 vCPUs (AMD EPYC).", "rev-vdW-DF2 single points of the free atom in our DFT code, from 2 starts of its spin, with searches for lower electronic states (1 atoms): 105 s on 8 vCPUs (Intel Xeon).", "RPBE single points of the free atom in our DFT code, from 2 starts of its spin, with searches for lower electronic states (1 atoms): 50 s on 8 vCPUs (AMD EPYC).", "HSE06+rVV10 single points of the free atom in our DFT code, from 2 starts of its spin, with searches for lower electronic states (1 atoms): 210 s on 8 vCPUs (AMD EPYC).", "HSE06+rVV10 single point in our DFT code, started from r²SCAN+rVV10's, with searches for lower electronic states (72 atoms): 23 s on one H200.", "r²SCAN+rVV10 relaxation of the solid metal in our DFT code (2 atoms): 12 s on 8 vCPUs (AMD EPYC)."]}